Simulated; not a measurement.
{"formula": "TiNbZn", "space_group": "C2/m", "property": "electric field gradients and quadrupole couplings", "method": {"name": "r²SCAN", "program": "dft", "known_error": "In our tests on 74 crystals, none a known magnet or with a U, 83 quadrupole couplings lay typically 10% from the measured ones, but small ones can be far off, and in four salts with nearly degenerate d orbitals Fe's Mössbauer splittings were mostly 1.6 to 3 times too large."}, "notes": ["The gradients are for atoms at rest. Vzz is the tensor's principal value of largest size. A coupling is the size of eQVzz/h, for the isotope's tabulated quadrupole moment Q (Stone, IAEA, INDC(NDS)-0833, 2021).", "The gradients are those of the magnetic state, whose order, uneven filling of the orbitals or slight distortion can give a site a gradient or an asymmetry that the structure's symmetry forbids. Where it makes a site's atoms differ, the largest is given. An NQR line leaves out the hyperfine field of that order, which would split it.", "The remaining notes are on the crystal's structure and ground state.", "r²SCAN can give a metal moments that are too large, or that the real one lacks, and can choose the wrong order."], "caution": "Some of these results are doubtful; see the notes after them.", "structure": {"cell": {"a": 13.229, "b": 2.737, "c": 5.557, "beta": 102.02}, "sites": [["Ti", "4i", 0.1618, 0, 0.0784], ["Nb", "4i", 0.1613, 0, 0.5812], ["Zn", "4i", 0.5, 0, 0.2457]], "relaxed_in": "r²SCAN", "starting_structure": "a calculated one from the Alexandria database"}, "values": {"sites": {"Ti": {"Vzz_1e21_V_per_m2": 1.29, "asymmetry": 0.63, "isotope": "49Ti", "quadrupole_coupling_size_MHz": 7.69, "highest_NQR_line_MHz": 1.58}, "Nb": {"Vzz_1e21_V_per_m2": -2.8, "asymmetry": 0.77, "Vzz_axis": "at 90° to its shortest bond (to Nb)", "isotope": "93Nb", "quadrupole_coupling_size_MHz": 21.6, "highest_NQR_line_MHz": 3.42}, "Zn": {"Vzz_1e21_V_per_m2": -5.56, "asymmetry": 0.02, "isotope": "67Zn", "quadrupole_coupling_size_MHz": 16.4, "highest_NQR_line_MHz": 4.92}}}, "ground_state": {"method": "r²SCAN", "program": "dft", "energy_above_hull_meV_per_atom": 74, "magnetic_order": "antiferromagnetic"}, "notes_on_the_results": {"notes": ["By Löwdin's projections, Nb's d orbitals hold 4.62 electrons, and dxy + dx²−y² − (dxz + dyz)/2 − dz² is +0.05, with z along the axis of Vzz. These counts move charge from anions to cations, so they compare only between sites with like neighbours, and to about 0.03 electron. A positive imbalance makes Vzz more positive, but uneven p orbitals, which aren't counted, often outweigh it.", "At Ti and Zn, a coarser mesh of k-points may change the gradient by up to a quarter, or by 0.04 × 10²¹ V/m² where it is small.", "The remaining notes are on the crystal's structure and ground state.", "The crystal's relaxation began in space group P-1 with 6 atoms in the primitive cell, and ended within 0.03 Å of the higher symmetry of space group C2/m."]}, "run_times": {"this_property": ["r²SCAN single point with electric field gradients, 2 runs (12 atoms, spin-polarised): 66 s (504 k-points) and 3.4 min (1,024 k-points) on 16 vCPUs.", "r²SCAN single point (12 atoms, 504 k-points, spin-polarised): 61 s on 16 vCPUs (AMD EPYC).", "Together these used 88 vCPU-minutes."]}}